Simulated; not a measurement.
{"formula": "ZrNiPt6", "space_group": "C2/m", "property": "relaxed structure and formation energy", "method": {"name": "r²SCAN", "program": "our DFT code", "known_error": "On magnetic metals in our tests, it missed measured formation enthalpies by 0.08 eV per atom and volumes by 2% on average. Its competing phases and elements may have used any of our builds. Put on one zero, their energies agreed within 0.13 meV per atom in nine of ten, but about one magnetic run in fifty ended in another state."}, "notes": ["A learned potential took the relaxation's first steps, and DFT finished it. No distortion of lower symmetry was looked for, except any that an order of spins or orbitals brings, so the crystal may be unstable against one.", "The values with spin–orbit coupling rest on a further run, with no atom moved and the spins started along c. All the others leave it out. In our tests on six compounds, our DFT code and VASP differed by 0.01 eV per atom on average in the coupling's effect on the formation energy.", "The hull is built from a list of measured and predicted phases of these elements, in the same method. Most of those were relaxed by a learned potential and then loosely by DFT, which in a few left the potential's cell as it was.", "In our tests the cohesive energies of 22 transition metals missed by 0.4 eV per atom on average, and a compound carries its elements' errors in proportion.", "The states at the Fermi level are averaged over about 0.1 eV.", "A label such as Pt1 counts that element's sites, in the structure's order.", "The formation energy is relative to ω-Zr (lower in r²SCAN than its usual form), ferromagnetic fcc Ni and fcc Pt.", "Our list of phases has no other structure of this formula, so none was compared.", "r²SCAN can give a metal moments that are too large, or that the real one lacks, and can choose the wrong order."], "structure": {"cell": {"a": 8.878, "b": 3.935, "c": 7.906, "beta": 116.69}, "sites": [["Zr", "2a", 0, 0, 0], ["Ni", "2c", 0, 0, 0.5], ["Pt", "4i", 0.2441, 0, 0.8632], ["Pt", "4i", 0.2553, 0, 0.3825], ["Pt", "4i", 0.4989, 0, 0.2494]], "relaxed_in": "r²SCAN", "before_relaxation": {"source": "a calculated one from the Alexandria database", "space_group": "C2/m", "cell": {"a": 8.923, "b": 3.98, "c": 7.942, "beta": 116.43}, "sites": [["Zr", "2a", 0, 0, 0], ["Ni", "2c", 0, 0, 0.5], ["Pt", "4i", 0.2458, 0, 0.8645], ["Pt", "4i", 0.2525, 0, 0.3811], ["Pt", "4i", 0.4982, 0, 0.2517]]}}, "values": {"formation_energy_eV_per_atom": -0.529, "energy_above_hull_meV_per_atom": 87, "cohesive_energy_eV_per_atom": 6.08, "band_gap_eV": 0.0, "states_at_fermi_level_per_eV_per_atom": 0.84, "unenhanced_sommerfeld_coefficient_mJ_per_K2_per_mol_of_atoms": 1.98, "density_g_per_cm3": 17.77, "volume_Å3_per_atom": 15.42, "magnetic_order": "ferromagnetic", "kind_of_order_is_decided_in_this_method": true, "net_moment_μB_per_formula_unit": 1.07, "formation_energy_with_spin_orbit_eV_per_atom": -0.51, "band_gap_with_spin_orbit_eV": 0.0, "states_at_fermi_level_with_spin_orbit_per_eV_per_atom": 0.84, "dimensions_of_bonding": 3, "is_polar": false, "nearest_neighbours_Å": {"Ni–Pt": 2.71, "Pt–Pt": 2.74, "Zr–Pt": 2.79}, "neighbours": {"Zr": "12 Pt at 2.79 to 2.85 Å [cuboctahedron]", "Ni": "12 Pt at 2.71 to 2.81 Å [cuboctahedron]", "Pt1": "1 Ni at 2.71 Å, 8 Pt at 2.76 to 2.89 Å and 3 Zr (1 at 2.82 and 2 at 2.83 Å) [cuboctahedron]", "Pt2": "8 Pt at 2.74 to 2.83 Å, 3 Ni (2 at 2.76 and 1 at 2.81 Å) and 1 Zr at 2.85 Å [cuboctahedron]", "Pt3": "8 Pt at 2.74 to 2.87 Å, 2 Zr at 2.79 Å and 2 Ni at 2.79 Å [cuboctahedron]"}, "shortest_distances_of_other_pairs_Å": {"Zr–Zr": 3.94, "Ni–Ni": 3.94, "Zr–Ni": 3.95}, "lowest_mixture_of_other_formulas": [{"formula": "ZrPt3", "space_group": "P6_3/mmc", "share_of_atoms": 0.4, "formation_energy_eV_per_atom": -1.119, "structure_is_from": "the Materials Project"}, {"formula": "NiPt2", "space_group": "I4/mmm", "share_of_atoms": 0.375, "formation_energy_eV_per_atom": -0.125, "structure_is_from": "Alexandria"}, {"formula": "ZrPt8", "space_group": "I4/mmm", "share_of_atoms": 0.225, "formation_energy_eV_per_atom": -0.544, "structure_is_from": "the Materials Project"}], "energy_above_that_mixture_meV_per_atom": 87}, "run_times": {"relaxation_and_ground_state": ["The learned potential PET-OMat, first guess at the structure, which DFT may not use (8 atoms): 11 s on 4 vCPUs (AMD EPYC).", "Our DFT code, r²SCAN single point, 2 runs (8 atoms): 13 s (81 k-points, spin-polarised) and 19 s (400 k-points, light settings) on 4 vCPUs (AMD EPYC).", "Our DFT code, r²SCAN single point, 14 runs (spin-polarised): from 9 s (8 atoms, 400 k-points, light settings) to 2.7 min (32 atoms, 144 k-points, light settings) on 16 vCPUs, summing to 11 min.", "Our DFT code, r²SCAN relaxation, 2 runs (spin-polarised): 49 s (8 atoms, 375 k-points, 6 steps) and 67 s (16 atoms, 400 k-points, 4 steps) on 16 vCPUs.", "Our DFT code, r²SCAN single point with band energies (8 atoms, 800 k-points, bands at 546 k-points, spin-polarised): 64 s on 16 vCPUs (Intel Xeon).", "Our DFT code, r²SCAN single point with density of states (8 atoms, 192 k-points, 1,536-point k-mesh for the density of states, spin-polarised): 42 s on 16 vCPUs (Intel Xeon).", "Our DFT code, r²SCAN+SOC single point with density of states (8 atoms, 192 k-points, 1,536-point k-mesh for the density of states): 95 s on 16 vCPUs (Intel Xeon).", "Together these used 4.3 vCPU-hours."]}}